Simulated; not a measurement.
{"formula": "PdAu2Zn", "space_group": "P4/mmm", "property": "orbital make-up of the electronic states", "method": {"name": "r²SCAN, with Löwdin's projections of the states", "program": "our DFT code", "known_error": "In our tests on 61 crystals, our DFT code and VASP agreed within 0.05 eV on a centre and 1 point on a share nine times in ten, but another choice of orbitals often changes a share by 10 to 60% of itself, and typically moves a centre by 0.1 eV, or by 0.3 for an early metal's d and 0.7 for a metal's p."}, "notes": ["Our DFT code projects the states on free atoms' orbitals, made orthogonal by Löwdin's method, and our own script averages over energy, so counts and shares are approximate.", "A shell's centre is the mean energy of the middle 80% of its filled states, over all its element's atoms, and its marks are the means around their 10% and 90% points. Its count includes its share of the bonds, so a formally empty shell has one too.", "In our tests against measurement (in arXiv:1505.05245 and arXiv:2007.11150), r²SCAN put the d states of Zn and Cd 1.6 to 3.2 eV too high.", "Energies are from the Fermi level, and states are counted down to −12 eV, or −17 for Zn 3d. A shell may have gaps between its marks, so its centre is a mean and needn't be a level. Weight in a distant band can pull a mark far out, and the centre too.", "Densities of states are of both spins, and are converged to about 5%, except beside narrow peaks and in dips. Those at the Fermi level are averaged over about 0.1 eV, so beside a steep edge they take in its tail.", "These states are calculated without spin–orbit coupling, which would split Au 5d."], "caution": "Some of these results are doubtful; see the notes after them.", "structure": {"cell": {"a": 3.96, "c": 4.032}, "sites": [["Pd", "1a", 0, 0, 0], ["Au", "2e", 0, 0.5, 0.5], ["Zn", "1c", 0.5, 0.5, 0]], "relaxed_in": "r²SCAN", "starting_structure": "a calculated one from the Alexandria database"}, "values": {"filled_shells": {"Pd 4d": {"electrons_per_atom": 9.5, "centre_eV": -2.77, "lower_mark_eV": -5.5, "upper_mark_eV": -1.5}, "Au 5d": {"electrons_per_atom": 9.7, "centre_eV": -4.75, "lower_mark_eV": -6.6, "upper_mark_eV": -2.4}, "Zn 3d": {"electrons_per_atom": 10.0, "centre_eV": -7.57, "lower_mark_eV": -7.8, "upper_mark_eV": -6.6}}, "states_at_the_fermi_level_per_eV_per_atom": 0.17, "mean_states_per_eV_per_atom_in_ranges_from_the_fermi_level": {"−1.5 to 0 eV": 0.39, "−0.3 to 0 eV": 0.15, "0 to 0.3 eV": 0.18, "0 to 1.5 eV": 0.28}, "shares_at_the_fermi_level_percent": {"Au 5d": 15, "Pd 4d": 13, "the rest": 72}, "states_at_the_fermi_level_per_eV_per_atom_of_its_element": {"Pd 4d": 0.09, "Au 5d": 0.051, "Zn 3d": 0.003}}, "ground_state": {"method": "r²SCAN", "program": "our DFT code", "energy_above_hull_meV_per_atom": 0, "magnetic_order": "none"}, "notes_on_the_results": {"notes": ["Within 1.5 eV of the Fermi level the density of states, per eV and atom and averaged over about 0.1 eV, is highest (1.07) at the lower end of that range. Within 1.5 eV of the Fermi level it is lowest (0.15) at −0.15 eV.", "The rest of the states lies in shells that aren't named, such as most elements' outer s, or in no orbital, as between the atoms. At the Fermi level it is so large that the named shells are a poor description. Most metals' empty p shells aren't projected on, so their neighbours' counts and shares take in part of that weight."]}, "run_times": {"this_property": ["Our DFT code, r²SCAN single point with density of states (4 atoms, 9×9×9 k-mesh, 4,624-point k-mesh for the density of states): 18 s on 4 vCPUs (AMD EPYC)."]}}